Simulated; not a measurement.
{"formula": "RuMo2Se4", "space_group": "P-1", "property": "effective masses", "method": {"name": "r²SCAN without spin–orbit coupling or phonons, as the bare bands' conductivity masses, averaged over each edge's carriers at 300 K", "program": "The DFT code and BoltzTraP2 26.3.1", "known_error": "We have no test on the edges of a gap that may lie between d levels, whose masses depend strongly on the functional."}, "notes": ["A carrier's mass is the harmonic mean over directions.", "The distance to the next band is the least at one k-point, among the states within 0.1 eV of the edge."], "values": {"electron_mass_mₑ": 1.0, "electron_masses_by_direction_mₑ": {"at 4° from [01−1]": 0.53, "at 9° from [011]": 1.1, "at 6° from the normal to the bc plane": 15}, "electron_density_of_states_mass_mₑ": 2.1, "effective_density_of_conduction_states_at_300_K_per_cm3": 7.8e+19, "conduction_bottom_at": "Γ", "distance_to_the_next_conduction_band_eV": 0.21, "hole_mass_mₑ": 1.0, "hole_masses_by_direction_mₑ": {"at 24° from c": 0.6, "at 30° from [1−11]": 1.1, "at 12° from [110]": 3.4}, "hole_density_of_states_mass_mₑ": 1.5, "effective_density_of_valence_states_at_300_K_per_cm3": 4.8e+19, "valence_top_at": "Γ", "distance_to_the_next_valence_band_eV": 0.0}, "structure": {"cell": {"a": 6.708, "b": 9.285, "c": 9.807, "alpha": 90.03, "beta": 90.82, "gamma": 95.23}, "sites": [["Ru", "2i", 0.0503, 0.3204, 0.4107], ["Ru", "2i", 0.0896, 0.1063, 0.8383], ["Mo", "2i", 0.0416, 0.827, 0.915], ["Mo", "2i", 0.0833, 0.6058, 0.3478], ["Mo", "2i", 0.263, 0.5214, 0.5671], ["Mo", "2i", 0.2631, 0.0191, 0.0675], ["Se", "2i", 0.1214, 0.5817, 0.7979], ["Se", "2i", 0.1286, 0.0712, 0.3023], ["Se", "2i", 0.2144, 0.7532, 0.1326], ["Se", "2i", 0.2335, 0.2496, 0.6208], ["Se", "2i", 0.2767, 0.7848, 0.5049], ["Se", "2i", 0.2871, 0.2804, 0.9907], ["Se", "2i", 0.3688, 0.4466, 0.3232], ["Se", "2i", 0.3694, 0.9479, 0.8232]], "relaxed_in": "r²SCAN", "starting_structure": "a calculated one from the Alexandria database"}, "ground_state": {"method": "r²SCAN", "program": "dft", "energy_above_hull_meV_per_atom": 0, "magnetic_order": "none"}, "notes_on_the_results": {"notes": ["The remaining notes are on the crystal's structure and ground state.", "At its size, the gap in r²SCAN is typically 20 to 40% too narrow, by our tests, and can be under half the real one."]}, "run_times": {"this_property": ["r²SCAN single point with band energies, 6 runs (28 atoms, 40 k-points): from 62 s (bands at 46 k-points) to 4.7 min (bands at 320 k-points) on 16 vCPUs (Intel Xeon), summing to 18 min.", "BoltzTraP2, band interpolation and Boltzmann transport (28 atoms, 9 bands, 768 irreducible k-points): 37 s on 4 vCPUs (AMD EPYC).", "Together these used 4.7 vCPU-hours."]}}